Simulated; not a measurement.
{"series": "Permittivity and gap: Ruddlesden–Popper Sr₃Ti₂O₇, as a (001) film clamped to the lattice of an electrode", "what_changes": "the electrode", "about": "These values are gathered from the members' own records, and the series may have further members that aren't given here. A pair of members is compared in the methods that have both. The methods disagree on it if two put it in opposite orders, each by more than any stated margin, and it's otherwise too close to tell if one is within that margin. Signs are counted likewise. A percentage is null where the mean size is within the margin. Agreement between methods doesn't show that they're right.", "quantities": [{"quantity": "1000 over the static permittivity normal to the film", "methods_and_checks": ["DFT in VASP at 0 K, in small ordered cells, from structures that the learned potential PET-MAD proposed. Each functional has its own relaxations. A ferroelectric cell's permittivity is that of one frozen domain. So a dopant or strain that makes it more polar can lower it here, and yet raise it at room temperature, by bringing the Curie point nearer. No such permittivity has a check against measurements. Of the checks against measurements that bear on such cells, r²SCAN+rVV10 passed 2 and missed 3, as the members' records say."], "members": [{"member": "LaNiO₃", "r²SCAN+rVV10": 28.5, "PBEsol": 27.0, "LDA": 30.5}, {"member": "SrMoO₃", "note": "By formal charges, its ions' shifts give a polarisation in µC/cm² of 11.3 in r²SCAN+rVV10, 13.1 in PBEsol and 9.9 in the LDA. Its own record lists a doubt.", "r²SCAN+rVV10": 41.7, "PBEsol": 39.8, "LDA": 42.9}, {"member": "SrRuO₃", "r²SCAN+rVV10": 37.3, "PBEsol": 35.1, "LDA": 38.2}, {"member": "SrVO₃", "r²SCAN+rVV10": 29.3, "PBEsol": 27.9, "LDA": 31.6}], "agreement": {"margin": 0.5, "all methods": {"on_each_member's_sign": {"agree": 4, "disagree": 0}, "on_each_pair's_order": {"agree": 6, "disagree": 0}}, "PBEsol against r²SCAN+rVV10": {"on_each_member's_sign": {"agree": 4, "disagree": 0}, "on_each_pair's_order": {"agree": 6, "disagree": 0}, "mean_difference": -1.75, "mean_absolute_difference_as_percent_of_the_mean_size": 5.1, "mean_absolute_difference_in_changes_between_members_as_percent_of_their_mean_size": 5.9}, "LDA against r²SCAN+rVV10": {"on_each_member's_sign": {"agree": 4, "disagree": 0}, "on_each_pair's_order": {"agree": 6, "disagree": 0}, "mean_difference": 1.6, "mean_absolute_difference_as_percent_of_the_mean_size": 4.7, "mean_absolute_difference_in_changes_between_members_as_percent_of_their_mean_size": 10.5}}}, {"quantity": "1000 over the mean static permittivity", "methods_and_checks": ["DFT in VASP at 0 K, in small ordered cells, from structures that the learned potential PET-MAD proposed. Each functional has its own relaxations. A ferroelectric cell's permittivity is that of one frozen domain. So a dopant or strain that makes it more polar can lower it here, and yet raise it at room temperature, by bringing the Curie point nearer. No such permittivity has a check against measurements. Of the checks against measurements that bear on such cells, r²SCAN+rVV10 passed 2 and missed 3, as the members' records say."], "members": [{"member": "LaNiO₃", "r²SCAN+rVV10": 19.2, "PBEsol": 16.7, "LDA": 19.7}, {"member": "SrMoO₃", "note": "By formal charges, its ions' shifts give a polarisation in µC/cm² of 11.3 in r²SCAN+rVV10, 13.1 in PBEsol and 9.9 in the LDA. Its own record lists a doubt.", "r²SCAN+rVV10": 8.4, "PBEsol": 10.1, "LDA": 7.1}, {"member": "SrRuO₃", "r²SCAN+rVV10": 6.2, "PBEsol": 4.5, "LDA": 8.6}, {"member": "SrVO₃", "r²SCAN+rVV10": 18.6, "PBEsol": 15.8, "LDA": 18.7}], "agreement": {"margin": 0.4, "all methods": {"on_each_member's_sign": {"agree": 4, "disagree": 0}, "on_each_pair's_order": {"agree": 5, "disagree": 1}}, "PBEsol against r²SCAN+rVV10": {"on_each_member's_sign": {"agree": 4, "disagree": 0}, "on_each_pair's_order": {"agree": 6, "disagree": 0}, "mean_difference": -1.33, "mean_absolute_difference_as_percent_of_the_mean_size": 16.6, "mean_absolute_difference_in_changes_between_members_as_percent_of_their_mean_size": 29.1}, "LDA against r²SCAN+rVV10": {"on_each_member's_sign": {"agree": 4, "disagree": 0}, "on_each_pair's_order": {"agree": 5, "disagree": 1}, "mean_difference": 0.425, "mean_absolute_difference_as_percent_of_the_mean_size": 8.2, "mean_absolute_difference_in_changes_between_members_as_percent_of_their_mean_size": 23.4}}}, {"quantity": "the permittivity between fields of ±1 MV/cm normal to the film", "methods_and_checks": ["DFT in VASP at 0 K, in small ordered cells, from structures that the learned potential PET-MAD proposed. Each functional has its own relaxations. Of the checks against measurements that bear on such cells, r²SCAN+rVV10 passed none and missed 1, as the members' records say."], "members": [{"member": "LaNiO₃", "r²SCAN+rVV10": 35.2, "PBEsol": 37.3, "LDA": 32.8}, {"member": "SrMoO₃", "note": "Its own record lists a doubt.", "r²SCAN+rVV10": 24.0, "PBEsol": 25.2, "LDA": 23.4}, {"member": "SrRuO₃", "r²SCAN+rVV10": 26.8, "PBEsol": 28.6, "LDA": 26.2}, {"member": "SrVO₃", "r²SCAN+rVV10": 34.2, "PBEsol": 35.8, "LDA": 31.6}], "agreement": {"margin": 1.0, "all methods": {"on_each_member's_sign": {"agree": 4, "disagree": 0}, "on_each_pair's_order": {"agree": 5, "disagree": 0, "too_close_to_tell": 1}}, "PBEsol against r²SCAN+rVV10": {"on_each_member's_sign": {"agree": 4, "disagree": 0}, "on_each_pair's_order": {"agree": 5, "disagree": 0, "too_close_to_tell": 1}, "mean_difference": 1.67, "mean_absolute_difference_as_percent_of_the_mean_size": 5.6, "mean_absolute_difference_in_changes_between_members_as_percent_of_their_mean_size": 7.1}, "LDA against r²SCAN+rVV10": {"on_each_member's_sign": {"agree": 4, "disagree": 0}, "on_each_pair's_order": {"agree": 5, "disagree": 0, "too_close_to_tell": 1}, "mean_difference": -1.55, "mean_absolute_difference_as_percent_of_the_mean_size": 5.2, "mean_absolute_difference_in_changes_between_members_as_percent_of_their_mean_size": 19.0}}}, {"quantity": "the gap, in eV", "methods_and_checks": ["DFT in VASP at 0 K, in small ordered cells, from structures that the learned potential PET-MAD proposed. Each functional has its own relaxations, but for the hybrids and any G₀W₀, which are on the r²SCAN+rVV10 structures. Of the checks against measurements that bear on such cells, HSE06 passed 1 and missed none, as the members' records say."], "members": [{"member": "LaNiO₃", "r²SCAN+rVV10": 2.56, "PBEsol": 2.2, "LDA": 2.23, "HSE06": 3.68, "dielectric-dependent hybrid": 3.81}, {"member": "SrMoO₃", "note": "Its own record lists a doubt.", "r²SCAN+rVV10": 2.39, "PBEsol": 2.04, "LDA": 1.95, "HSE06": 3.52, "dielectric-dependent hybrid": 3.7}, {"member": "SrRuO₃", "r²SCAN+rVV10": 2.32, "PBEsol": 1.9, "LDA": 1.89, "HSE06": 3.44, "dielectric-dependent hybrid": 3.57}, {"member": "SrVO₃", "r²SCAN+rVV10": 2.5, "PBEsol": 2.13, "LDA": 2.15, "HSE06": 3.62, "dielectric-dependent hybrid": 3.75}], "agreement": {"margin": 0.02, "all methods": {"on_each_member's_sign": {"agree": 4, "disagree": 0}, "on_each_pair's_order": {"agree": 6, "disagree": 0}}, "PBEsol against r²SCAN+rVV10": {"on_each_member's_sign": {"agree": 4, "disagree": 0}, "on_each_pair's_order": {"agree": 6, "disagree": 0}, "mean_difference": -0.375, "mean_absolute_difference_as_percent_of_the_mean_size": 15.4, "mean_absolute_difference_in_changes_between_members_as_percent_of_their_mean_size": 26.5}, "LDA against r²SCAN+rVV10": {"on_each_member's_sign": {"agree": 4, "disagree": 0}, "on_each_pair's_order": {"agree": 6, "disagree": 0}, "mean_difference": -0.388, "mean_absolute_difference_as_percent_of_the_mean_size": 15.9, "mean_absolute_difference_in_changes_between_members_as_percent_of_their_mean_size": 49.4}, "HSE06 against r²SCAN+rVV10": {"on_each_member's_sign": {"agree": 4, "disagree": 0}, "on_each_pair's_order": {"agree": 6, "disagree": 0}, "mean_difference": 1.12, "mean_absolute_difference_as_percent_of_the_mean_size": 46.0, "mean_absolute_difference_in_changes_between_members_as_percent_of_their_mean_size": 3.6}, "dielectric-dependent hybrid against r²SCAN+rVV10": {"on_each_member's_sign": {"agree": 4, "disagree": 0}, "on_each_pair's_order": {"agree": 6, "disagree": 0}, "mean_difference": 1.27, "mean_absolute_difference_as_percent_of_the_mean_size": 51.8, "mean_absolute_difference_in_changes_between_members_as_percent_of_their_mean_size": 21.7}}}]}